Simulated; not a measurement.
{"formula": "RbZnRhF6", "space_group": "Imma", "property": "effective masses", "method": {"name": "r²SCAN without spin–orbit coupling or phonons, as the bare bands' conductivity masses, averaged over each edge's carriers at 300 K", "program": "The DFT code and BoltzTraP2 26.3.1"}, "notes": ["A carrier's mass is the harmonic mean over directions.", "The distance to the next band is the least at one k-point, among the states within 0.1 eV of the edge.", "The remaining notes are on the crystal's structure and ground state.", "In our tests on compounds of Rh, Ir, Pd, Pt or Au with oxygen or a halogen, the gap in r²SCAN was typically 30 to 50% narrower than HSE06's, which may itself be too wide."], "caution": "Some of these results are doubtful; see the notes after them.", "structure": {"cell": {"a": 7.27, "b": 7.262, "c": 10.525}, "sites": [["Rb", "4e", 0, 0.25, 0.5988], ["Zn", "4c", 0.25, 0.25, 0.25], ["Rh", "4a", 0, 0, 0], ["F", "4e", 0, 0.25, 0.3174], ["F", "4e", 0, 0.25, 0.9233], ["F", "16j", 0.2024, 0.0462, 0.121]], "relaxed_in": "r²SCAN", "starting_structure": "a calculated one from the Alexandria database"}, "values": {"electron_mass_mₑ": 2.9, "electron_masses_by_direction_mₑ": {"along b": 1.1, "along a": 15, "along c": 25}, "electron_density_of_states_mass_mₑ": 5.0, "effective_density_of_conduction_states_at_300_K_per_cm3": 2.8e+20, "conduction_bottom_at": "Γ", "distance_to_the_next_conduction_band_eV": 0.78, "hole_mass_mₑ": 5.6, "hole_masses_by_direction_mₑ": {"along b": 2.2, "along a": 17, "along c": 41}, "hole_density_of_states_mass_mₑ": 9.8, "effective_density_of_valence_states_at_300_K_per_cm3": 7.7e+20, "valence_top_at": "Γ", "distance_to_the_next_valence_band_eV": 0.0}, "ground_state": {"method": "r²SCAN", "program": "dft", "energy_above_hull_meV_per_atom": 0, "magnetic_order": "none"}, "notes_on_the_results": {"notes": ["The gap of these bands, 1.81 eV, is well under HSE06's with spin–orbit coupling, 3.60, but HSE06 can overstate the gaps of such compounds, so either may be the nearer."], "on_the_method": {"known_error": "We have no test on bands as narrow as its holes', whose masses depend strongly on the functional, and whose real carriers often hop as small polarons."}}, "run_times": {"this_property": ["r²SCAN single point with band energies, 5 runs (18 atoms, 48 k-points): from 9 s (bands at 40 k-points) to 28 s (bands at 320 k-points) on 16 vCPUs (AMD EPYC), summing to 1.7 min.", "BoltzTraP2, band interpolation and Boltzmann transport (18 atoms, 7 bands, 514 irreducible k-points): 6 s on 4 vCPUs (AMD EPYC).", "Together these used 28 vCPU-minutes."]}}